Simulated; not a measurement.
{"material": "TiZn₂ on GaN(0001)", "family": "contacts to nitride semiconductors", "design": {"semiconductor": "GaN", "face": "(0001)", "contact": "TiZn2"}, "name": "TiZn₂ on GaN(0001)", "semiconductor": "GaN", "semiconductor_face": "(0001)", "contact": "TiZn2", "contact_structure": "relaxed from COD 1527930", "contact_space_group": "P6_3/mmc", "spin": "none, so any magnetic order is left out", "terminating_element": null, "segregated_element": null, "method": "Periodic cells of alternating semiconductor and contact, each with two interfaces and its own orientation of the contact, which takes the strain. The learned potential PET-MAD chose each cell's endings and arrangement. Our DFT code then relaxed all but the semiconductor's middle in r²SCAN (PAW, 480 eV). A barrier joins r²SCAN's Fermi level to the bulk's HSE06 band edges through the electrostatic potential in that middle, with spin–orbit coupling in the valence edge. It is the named face's, and the interface energy is the mean of that face's and the opposite one's. The interface energy is against the bulk semiconductor and the strained contact, whose strain energy is the learned potential's, at the chemical potentials given, which are in the middle of any range that is left free, and against the pure element for any added atoms. That with no reservoir has each cell at the potentials that favour it least, of those that the two crystals allow. A relaxation has settled once its forces are under 0.12 eV/Å and the next step promises under 0.03 eV, or once they are under 0.35 eV/Å and two steps have gained under 0.03 eV.", "check_against_measurements": {"summary": "This method failed its comparison with measurements on such contacts. Against published electron barriers of 13 contacts on GaN and AlN, it was 1.16 eV off (root mean square), though studies of n-type and p-type layers differ by more than that among themselves. Within one study, the difference between two contacts was 1.00 eV off, which is worse than the 0.42 eV of predicting none. AlGaN₂, BN, most compounds and interface energies are unchecked. That comparison came before the search was made to favour stoichiometric faces, and a rerun of most of its cases was still worse than predicting none. The calculated gaps of GaN and AlN are 3.15 and 5.61 eV, against a measured 3.43 (Liu et al., MRS Proceedings) and 6.02 (Physical Review B 82, 075208, 2010). So these values are this method's, and aren't known to be a real contact's.", "properties": {}}, "notes": ["on this polar face the barrier is rough, as the potential's slope in the semiconductor's middle is followed in a straight line to the face", "every interface is clean and at 0 K; the search lets the outer 3 to 4 Å of each crystal mix, which for a reactive metal can take up most or all of the contact, as that may be only 11 Å thick", "the search is short and can miss the lowest arrangement, and the barriers have no image lowering or band bending", "the k-mesh is shifted to leave out the zone's centre, so states at a band's very edge aren't sampled; a negative barrier means that the Fermi level lies in the band, and its size is rough", "VASP supplied the band edges' small steps from the k-mesh to the true extrema, and the spin–orbit shift", "in choosing the cells, any more or less N than a stoichiometric face has was priced at whichever end of the semiconductor's range of chemical potentials favours it least", "the search could add or remove outer atoms, so the element that meets the contact needn't be the one that usually ends this face"], "caution": "Some of these results are doubtful; see the notes after them.", "electron_barrier_eV": 0.4, "hole_barrier_eV": 2.75, "hse06_band_gap_eV": 3.15, "interface_energy_J_per_m2": 0.28, "interface_energy_with_no_reservoir_J_per_m2": 1.13, "values_are": "means over the cells", "cells_without_a_result": 0, "barrier_standard_error_eV": 0.27, "barrier_standard_error_is": "from the 0.27 eV by which such a contact's cells usually scatter", "chemical_potentials_against_the_elements_eV": {"Ga": -0.65, "N": -0.65, "Ti": -0.33, "Zn": -0.17}, "cells": [{"contact_face": "(0001)", "contact_strains_percent": [-2.8, -2.8], "area_angstrom2": 61.6, "formula": "Ga55N63Ti28Zn48", "electron_barrier_eV": 0.4, "hole_barrier_eV": 2.75, "interface_energy_J_per_m2": 0.28, "rough_electron_barrier_at_the_opposite_face_eV": 0.63, "depth_of_the_deepest_atom_whose_bonding_differs_from_the_bulks_angstrom": 5.2, "k_mesh": [4, 4, 1], "largest_force_eV_per_angstrom": 0.113, "relaxation_settled": true, "thickest_mixed_layer_angstrom": 1.7, "contact_atoms": 76, "contact_atoms_over_3.6_angstrom_from_the_semiconductors": 46, "structure_from_the_learned_potential": {"lattice_angstrom": [[-1.594, 8.284, 0.0], [-6.377, -5.523, 0.0], [1.252, -2.398, 40.274]], "species": ["Ti", "Ti", "Ti", "Zn", "Zn", "Zn", "Zn", "Zn", "Zn", "Zn", "Zn", "Zn", "Ti", "Ti", "Ti", "N", "N", "N", "N", "N", "N", "N", "Ga", "Ga", "Ga", "Ga", "Ga", "Ga", "N", "N", "N", "N", "N", "N", "N", "Ga", "Ga", "Ga", "Ga", "Ga", "Ga", "Ga", "N", "N", "N", "N", "N", "N", "N", "Ga", "Ga", "Ga", "Ga", "Ga", "Ga", "Ga", "N", "N", "N", "N", "N", "N", "N", "Ga", "Ga", "Ga", "Ga", "Ga", "Ga", "Ga", "N", "N", "N", "N", "N", "N", "N", "Ga", "Ga", "Ga", "Ga", "Ga", "Ga", "Ga", "N", "N", "N", "N", "N", "N", "N", "Ga", "Ga", "Ga", "Ga", "Ga", "Ga", "Ga", "N", "N", "N", "N", "N", "N", "N", "Ga", "Ga", "Ga", "Ga", "Ga", "Ga", "Ga", "Ga", "Ga", "Ga", "N", "N", "N", "N", "Ga", "N", "N", "Ga", "Ga", "Ga", "N", "Ti", "Ti", "N", "N", "N", "Ti", "N", "N", "N", "Ti", "N", "Ti", "Ti", "Zn", "Ti", "Zn", "Zn", "Zn", "Zn", "Zn", "Zn", "Zn", "Zn", "Zn", "Zn", "Zn", "Ti", "Ti", "Ti", "Zn", "Zn", "Zn", "Ti", "Ti", "Ti", "Zn", "Zn", "Zn", "Zn", "Zn", "Zn", "Zn", "Zn", "Zn", "Ti", "Ti", "Ti", "Zn", "Zn", "Zn", "Ti", "Ti", "Ti", "Zn", "Zn", "Zn", "Zn", "Zn", "Zn", "Zn", "Zn", "Zn", "Ti", "Ti", "Ti", "Zn", "Zn", "Zn"], "cartesian_positions_angstrom": [[-4.802, 2.817, -15.168], [-1.614, -0.868, -15.107], [-6.401, -1.793, -15.088], [-3.21, 0.963, -13.774], [-3.995, 5.13, -13.76], [-7.198, 2.362, -13.78], [-1.616, 5.556, -13.712], [-0.803, 1.434, -13.718], [-4.798, -3.644, -13.672], [-4.021, -1.316, -13.714], [-5.587, 0.529, -13.688], [-2.438, 3.28, -13.676], [-1.591, -0.858, -12.038], [-6.415, -1.811, -11.856], [-4.838, 4.623, -10.252], [-4.927, -2.722, -10.793], [-1.494, 2.864, -10.777], [-6.341, -0.126, -10.777], [-3.221, 5.68, -10.679], [-3.014, -0.044, -10.707], [-1.726, 8.162, -10.704], [-4.777, 2.795, -10.617], [-3.138, 1.871, -10.215], [-6.379, 1.794, -10.218], [-4.651, -0.858, -10.041], [-6.419, -3.819, -10.04], [-1.682, 4.691, -10.011], [-1.592, -0.921, -9.642], [-3.16, 1.84, -8.193], [-6.389, 1.82, -8.195], [-4.761, -0.898, -8.115], [-6.372, -3.705, -8.114], [-1.614, 4.611, -8.095], [-4.79, 4.629, -8.21], [-1.591, -0.917, -7.824], [-4.78, 2.753, -7.573], [-4.781, -2.749, -7.483], [-1.598, 2.749, -7.475], [-6.379, 0.014, -7.476], [-7.896, 2.763, -7.392], [-3.219, 0.064, -7.39], [-3.215, 5.471, -7.384], [-4.781, -2.758, -5.537], [-6.377, 0.0, -5.53], [-3.201, 0.019, -5.473], [-4.781, 2.761, -5.584], [0.025, 0.004, -5.474], [-1.591, 2.76, -5.53], [-3.198, 5.502, -5.471], [-6.373, -3.673, -4.86], [-1.586, 4.597, -4.86], [-4.788, -0.922, -4.86], [-6.352, 1.838, -4.863], [-1.592, -0.918, -4.862], [-3.194, 1.864, -4.863], [-4.798, 4.584, -4.865], [-6.377, -3.682, -2.917], [-1.594, 4.602, -2.917], [-4.783, -0.92, -2.917], [-6.377, 1.841, -2.917], [-1.594, -0.92, -2.917], [-3.188, 1.841, -2.917], [-4.783, 4.602, -2.917], [-4.783, -2.761, -2.277], [-6.377, 0.0, -2.277], [-3.188, 0.0, -2.277], [-4.783, 2.761, -2.277], [0.0, 0.0, -2.277], [-1.594, 2.761, -2.277], [-3.188, 5.522, -2.277], [-4.783, -2.761, -0.32], [-6.377, 0.0, -0.32], [-3.188, 0.0, -0.32], [-4.783, 2.761, -0.32], [0.0, 0.0, -0.32], [-1.594, 2.761, -0.32], [-3.188, 5.522, -0.32], [-6.377, -3.682, 0.32], [-1.594, 4.602, 0.32], [-4.783, -0.92, 0.32], [-6.377, 1.841, 0.32], [-1.594, -0.92, 0.32], [-3.188, 1.841, 0.32], [-4.783, 4.602, 0.32], [-6.377, -3.682, 2.277], [-1.594, 4.602, 2.277], [-4.783, -0.92, 2.277], [-6.377, 1.841, 2.277], [-1.594, -0.92, 2.277], [-3.188, 1.841, 2.277], [-4.783, 4.602, 2.277], [-4.783, -2.761, 2.917], [-6.377, 0.0, 2.917], [-3.188, 0.0, 2.917], [-4.783, 2.761, 2.917], [0.0, 0.0, 2.917], [-1.594, 2.761, 2.917], [-3.188, 5.522, 2.917], [-4.748, -2.753, 4.849], [-6.392, 0.011, 4.894], [-3.178, -0.015, 4.878], [-4.804, 2.738, 4.911], [0.007, 0.012, 4.9], [-1.618, 2.776, 4.852], [-3.191, 5.524, 4.931], [-6.385, -3.65, 5.524], [-1.592, 4.6, 5.522], [-4.787, -0.906, 5.471], [-6.402, 1.834, 5.573], [-1.578, -0.901, 5.534], [-3.191, 1.817, 5.459], [-4.78, 4.576, 5.493], [-3.278, -0.082, 8.22], [-3.228, 5.489, 8.138], [-5.112, -2.948, 7.588], [-3.122, 1.742, 7.42], [-4.842, -1.019, 7.427], [-1.608, 4.502, 7.538], [-6.368, 1.744, 7.612], [-1.408, 2.564, 7.776], [-1.551, -0.915, 7.527], [-4.916, 4.476, 7.602], [-4.684, 2.577, 8.129], [-7.932, 2.575, 8.386], [-6.377, -0.15, 8.224], [-6.333, -3.793, 8.888], [-2.109, -1.137, 10.305], [-4.886, 4.58, 9.972], [-4.356, 2.679, 10.155], [-1.816, 7.716, 10.389], [-6.208, -0.126, 10.21], [-6.319, -4.134, 10.794], [-3.38, 5.289, 11.231], [-4.692, -3.235, 11.306], [-1.289, 2.63, 11.323], [-4.581, 0.746, 10.844], [-3.407, -0.588, 11.633], [-1.382, 6.025, 11.208], [-3.048, 3.348, 11.574], [-5.964, -1.617, 11.743], [-3.266, -2.336, 12.489], [-1.341, 2.158, 13.269], [-6.171, 1.387, 13.116], [-3.811, 1.824, 13.98], [-2.242, 6.404, 14.163], [-7.032, -0.932, 14.183], [-4.622, -0.474, 14.314], [-3.03, 4.141, 14.294], [-5.411, 3.662, 14.276], [-5.402, -2.805, 14.355], [-6.175, -5.121, 14.279], [-2.247, -0.071, 14.292], [-3.032, -2.335, 15.713], [-6.201, 1.357, 15.842], [-1.426, 2.24, 15.841], [-5.715, -1.401, 16.356], [-0.877, -0.524, 16.33], [-4.073, 3.133, 16.305], [-5.146, -4.183, 16.851], [-1.963, 5.017, 16.803], [-3.556, 0.415, 16.812], [-4.353, 4.595, 18.339], [-5.947, -0.004, 18.378], [-1.172, 0.909, 18.367], [-1.986, -1.451, 18.35], [-5.172, 2.239, 18.362], [-6.77, -2.371, 18.379], [-4.31, -1.896, 18.363], [-7.503, 1.783, 18.373], [-2.72, 2.71, 18.359], [-5.144, -4.184, 19.871], [-1.962, 5.019, 19.867], [-3.55, 0.415, 19.869], [-5.676, -1.423, 20.41], [-0.898, -0.504, 20.406], [-4.083, 3.18, 20.402], [-3.018, -2.346, 20.946], [-6.209, 1.334, 20.948], [-1.429, 2.257, 20.948], [-5.447, 3.652, 22.448], [-7.044, -0.955, 22.452], [-2.258, -0.033, 22.453], [-6.177, -5.082, 22.448], [-2.994, 4.126, 22.451], [-4.587, -0.48, 22.456], [-5.406, -2.845, 22.448], [-2.213, 6.363, 22.451], [-3.809, 1.762, 22.454], [-3.022, -2.341, 23.972], [-6.2, 1.333, 23.97], [-1.432, 2.251, 23.97], [-5.682, -1.454, 24.469], [-0.87, -0.492, 24.471], [-4.103, 3.192, 24.473]]}, "structure_relaxed_in_r2scan": {"lattice_angstrom": [[-1.594, 8.284, 0.0], [-6.377, -5.523, 0.0], [1.216, -2.386, 40.23]], "species": ["Ti", "Ti", "Ti", "Zn", "Zn", "Zn", "Zn", "Zn", "Zn", "Zn", "Zn", "Zn", "Ti", "Ti", "Ti", "N", "N", "N", "N", "N", "N", "N", "Ga", "Ga", "Ga", "Ga", "Ga", "Ga", "N", "N", "N", "N", "N", "N", "N", "Ga", "Ga", "Ga", "Ga", "Ga", "Ga", "Ga", "N", "N", "N", "N", "N", "N", "N", "Ga", "Ga", "Ga", "Ga", "Ga", "Ga", "Ga", "N", "N", "N", "N", "N", "N", "N", "Ga", "Ga", "Ga", "Ga", "Ga", "Ga", "Ga", "N", "N", "N", "N", "N", "N", "N", "Ga", "Ga", "Ga", "Ga", "Ga", "Ga", "Ga", "N", "N", "N", "N", "N", "N", "N", "Ga", "Ga", "Ga", "Ga", "Ga", "Ga", "Ga", "N", "N", "N", "N", "N", "N", "N", "Ga", "Ga", "Ga", "Ga", "Ga", "Ga", "Ga", "Ga", "Ga", "Ga", "N", "N", "N", "N", "Ga", "N", "N", "Ga", "Ga", "Ga", "N", "Ti", "Ti", "N", "N", "N", "Ti", "N", "N", "N", "Ti", "N", "Ti", "Ti", "Zn", "Ti", "Zn", "Zn", "Zn", "Zn", "Zn", "Zn", "Zn", "Zn", "Zn", "Zn", "Zn", "Ti", "Ti", "Ti", "Zn", "Zn", "Zn", "Ti", "Ti", "Ti", "Zn", "Zn", "Zn", "Zn", "Zn", "Zn", "Zn", "Zn", "Zn", "Ti", "Ti", "Ti", "Zn", "Zn", "Zn", "Ti", "Ti", "Ti", "Zn", "Zn", "Zn", "Zn", "Zn", "Zn", "Zn", "Zn", "Zn", "Ti", "Ti", "Ti", "Zn", "Zn", "Zn"], "cartesian_positions_angstrom": [[-4.802, 2.803, -15.064], [-1.601, -0.878, -15.066], [-6.387, -1.799, -14.987], [-3.209, 0.949, -13.72], [-3.988, 5.113, -13.692], [-7.192, 2.356, -13.718], [-1.62, 5.554, -13.712], [-0.792, 1.424, -13.706], [-4.775, -3.642, -13.608], [-4.005, -1.319, -13.711], [-5.594, 0.521, -13.654], [-2.425, 3.26, -13.655], [-1.601, -0.846, -12.13], [-6.424, -1.807, -11.878], [-4.833, 4.628, -10.296], [-4.931, -2.729, -10.758], [-1.503, 2.86, -10.751], [-6.346, -0.125, -10.754], [-3.216, 5.654, -10.635], [-3.029, -0.051, -10.689], [-1.722, 8.17, -10.689], [-4.78, 2.803, -10.556], [-3.139, 1.854, -10.233], [-6.396, 1.796, -10.236], [-4.662, -0.865, -10.035], [-6.417, -3.815, -10.033], [-1.678, 4.676, -9.996], [-1.591, -0.923, -9.678], [-3.161, 1.838, -8.177], [-6.395, 1.818, -8.178], [-4.767, -0.903, -8.095], [-6.377, -3.703, -8.091], [-1.611, 4.609, -8.068], [-4.795, 4.632, -8.2], [-1.595, -0.919, -7.842], [-4.784, 2.761, -7.597], [-4.778, -2.756, -7.489], [-1.602, 2.747, -7.476], [-6.379, 0.015, -7.477], [-7.908, 2.757, -7.403], [-3.216, 0.058, -7.403], [-3.224, 5.474, -7.4], [-4.782, -2.759, -5.526], [-6.378, -0.001, -5.517], [-3.2, 0.016, -5.47], [-4.783, 2.763, -5.575], [0.02, 0.001, -5.469], [-1.592, 2.758, -5.516], [-3.199, 5.504, -5.469], [-6.374, -3.676, -4.869], [-1.59, 4.597, -4.869], [-4.789, -0.922, -4.869], [-6.354, 1.839, -4.873], [-1.595, -0.919, -4.871], [-3.199, 1.862, -4.874], [-4.798, 4.583, -4.874], [-6.377, -3.682, -2.917], [-1.594, 4.602, -2.917], [-4.783, -0.92, -2.917], [-6.377, 1.841, -2.917], [-1.594, -0.92, -2.917], [-3.188, 1.841, -2.917], [-4.783, 4.602, -2.917], [-4.783, -2.761, -2.277], [-6.377, 0.0, -2.277], [-3.188, 0.0, -2.277], [-4.783, 2.761, -2.277], [0.0, 0.0, -2.277], [-1.594, 2.761, -2.277], [-3.188, 5.522, -2.277], [-4.783, -2.761, -0.32], [-6.377, 0.0, -0.32], [-3.188, 0.0, -0.32], [-4.783, 2.761, -0.32], [0.0, 0.0, -0.32], [-1.594, 2.761, -0.32], [-3.188, 5.522, -0.32], [-6.377, -3.682, 0.32], [-1.594, 4.602, 0.32], [-4.783, -0.92, 0.32], [-6.377, 1.841, 0.32], [-1.594, -0.92, 0.32], [-3.188, 1.841, 0.32], [-4.783, 4.602, 0.32], [-6.377, -3.682, 2.277], [-1.594, 4.602, 2.277], [-4.783, -0.92, 2.277], [-6.377, 1.841, 2.277], [-1.594, -0.92, 2.277], [-3.188, 1.841, 2.277], [-4.783, 4.602, 2.277], [-4.783, -2.761, 2.917], [-6.377, 0.0, 2.917], [-3.188, 0.0, 2.917], [-4.783, 2.761, 2.917], [0.0, 0.0, 2.917], [-1.594, 2.761, 2.917], [-3.188, 5.522, 2.917], [-4.723, -2.733, 4.819], [-6.403, 0.014, 4.889], [-3.192, -0.002, 4.858], [-4.799, 2.742, 4.908], [0.014, 0.016, 4.87], [-1.604, 2.768, 4.867], [-3.188, 5.512, 4.911], [-6.347, -3.649, 5.532], [-1.596, 4.592, 5.548], [-4.796, -0.902, 5.488], [-6.408, 1.839, 5.585], [-1.583, -0.895, 5.494], [-3.187, 1.82, 5.492], [-4.786, 4.581, 5.515], [-3.293, -0.128, 8.237], [-3.282, 5.579, 8.128], [-5.183, -2.958, 7.588], [-3.184, 1.747, 7.448], [-4.881, -1.022, 7.431], [-1.658, 4.52, 7.571], [-6.416, 1.764, 7.604], [-1.602, 2.638, 8.014], [-1.578, -0.897, 7.411], [-4.951, 4.501, 7.603], [-4.753, 2.601, 8.165], [-8.022, 2.588, 8.358], [-6.394, -0.119, 8.255], [-6.474, -3.761, 8.846], [-2.179, -1.104, 10.395], [-4.858, 4.662, 9.987], [-4.342, 2.743, 10.143], [-1.897, 7.745, 10.33], [-6.231, -0.047, 10.208], [-6.321, -4.123, 10.79], [-3.381, 5.34, 11.22], [-4.691, -3.206, 11.225], [-1.29, 2.637, 11.278], [-4.619, 0.843, 10.962], [-3.476, -0.54, 11.678], [-1.366, 6.086, 11.225], [-3.031, 3.402, 11.558], [-5.973, -1.584, 11.74], [-3.285, -2.33, 12.517], [-1.379, 2.147, 13.217], [-6.217, 1.4, 13.111], [-3.854, 1.833, 13.916], [-2.287, 6.392, 14.137], [-7.089, -0.936, 14.129], [-4.677, -0.451, 14.262], [-3.07, 4.145, 14.252], [-5.457, 3.675, 14.251], [-5.452, -2.805, 14.3], [-6.222, -5.124, 14.222], [-2.303, -0.08, 14.239], [-3.084, -2.321, 15.64], [-6.258, 1.357, 15.826], [-1.473, 2.243, 15.803], [-5.763, -1.401, 16.304], [-0.928, -0.527, 16.29], [-4.113, 3.137, 16.266], [-5.181, -4.183, 16.823], [-2.008, 5.016, 16.803], [-3.593, 0.409, 16.784], [-4.393, 4.597, 18.309], [-5.988, -0.008, 18.355], [-1.21, 0.91, 18.333], [-2.029, -1.449, 18.321], [-5.208, 2.238, 18.339], [-6.807, -2.372, 18.345], [-4.353, -1.895, 18.331], [-7.543, 1.784, 18.35], [-2.762, 2.708, 18.332], [-5.176, -4.175, 19.854], [-1.999, 5.012, 19.857], [-3.589, 0.416, 19.848], [-5.71, -1.421, 20.38], [-0.936, -0.5, 20.376], [-4.12, 3.178, 20.373], [-3.048, -2.348, 20.928], [-6.253, 1.339, 20.915], [-1.46, 2.258, 20.923], [-5.479, 3.65, 22.43], [-7.074, -0.948, 22.428], [-2.292, -0.032, 22.448], [-6.215, -5.076, 22.422], [-3.026, 4.121, 22.427], [-4.618, -0.477, 22.442], [-5.436, -2.841, 22.422], [-2.251, 6.365, 22.425], [-3.841, 1.762, 22.437], [-3.06, -2.344, 23.965], [-6.234, 1.356, 23.957], [-1.462, 2.247, 23.967], [-5.714, -1.44, 24.455], [-0.903, -0.501, 24.459], [-4.117, 3.183, 24.464]]}}], "notes_on_the_results": {"notes": ["in cell 1 one or more of the contact's atoms have at least four N neighbours, as in their nitride, which the mixed layer's thickness can miss; the barrier is that of this reacted interface", "in cell 1 the two interfaces together hold much more N than the semiconductor's formula gives, as the search could add and remove atoms; a real contact with less N to draw on could have another barrier", "in its cell the two crystals have mixed, so the interface isn't abrupt: the barrier there is that of the mixed layer found, and not of the contact's own crystal and face, and the interface energy includes the heat of that reaction, as far as this thin cell and short search let it go", "the search could add or remove atoms at the chemical potentials given, as if from a reservoir, and the interface energy includes what that gained; had the two crystals been their only source, with pure elements left over, the same cells would give 1.13 J/m², or less if those elements reacted in turn"]}, "run_times": ["structure search with the learned potential PET-MAD (194 atoms): 1,304 s on 16 vCPUs (AMD EPYC).", "r²SCAN relaxation in our DFT code (194 atoms): 362 s on 16 vCPUs (AMD EPYC).", "r²SCAN single point in our DFT code (194 atoms): 455 s on 60 vCPUs (AMD EPYC)."]}